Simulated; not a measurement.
{"formula": "Li3Y3ZrO8", "space_group": "C222", "property": "band gap", "method": {"name": "HSE06, without phonons or spin–orbit coupling, but for the values that name the coupling", "program": "dft", "known_error": "In our tests on crystals other than halides to which it gave 4 to 6 eV, HSE06 missed 14 measured band gaps by 0.4 eV on average, nearly always too narrow, and 28 edges of absorption by as much, either way."}, "values": {"band_gap_eV": 5.91, "gap_type": "direct", "valence_top_at": "Γ", "conduction_bottom_at": "Γ", "least_direct_gap_eV": 5.91, "band_gap_with_spin_orbit_eV": 5.91}, "structure": {"cell": {"a": 6.171, "b": 10.579, "c": 6.069}, "sites": [["Li", "2a", 0, 0, 0], ["Li", "4k", 0.25, 0.25, 0.2413], ["Y", "2b", 0, 0.5, 0], ["Y", "4k", 0.25, 0.25, 0.7464], ["Zr", "2d", 0, 0, 0.5], ["O", "4g", 0, 0.2855, 0], ["O", "4h", 0, 0.2039, 0.5], ["O", "8l", 0.2244, 0.0308, 0.757]], "relaxed_in": "r²SCAN", "starting_structure": "a calculated one from the Materials Project"}, "ground_state": {"method": "r²SCAN", "program": "dft", "energy_above_hull_meV_per_atom": 53, "band_gap_eV": 4.9, "magnetic_order": "none"}, "notes_on_the_results": {"notes": ["Spin–orbit coupling doesn't change the gap in r²SCAN on this structure, and so is taken not to change HSE06's."]}, "run_times": {"this_property": ["HSE06 single point with band energies (15 atoms, 3×3×3 k-mesh, bands at 6 k-points): 9 s on 16 vCPUs (AMD EPYC).", "r²SCAN+SOC single point with band energies (15 atoms, 48 k-points, with a search for the band edges over many further k-points): 45 s on 16 vCPUs (Intel Xeon).", "Together these used 14 vCPU-minutes.", "Of these, the runs added for a study of the band edges with spin–orbit coupling (methods run: r²SCAN+SOC) used 12 vCPU-minutes.", "A calculation may also rest on runs that weren't added for it."]}}